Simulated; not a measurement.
{"formula": "Pd8Bi4S", "space_group": "Pmm2", "property": "electric field gradients and quadrupole couplings", "method": {"name": "r²SCAN", "program": "dft", "known_error": "In our tests on 74 crystals, 83 quadrupole couplings of various elements lay typically 10% from the measured ones, and within 25% four times in five, though small ones can be far off."}, "notes": ["The gradients are for atoms at rest. Vzz is the tensor's principal value of largest size. A coupling is the size of eQVzz/h, for the isotope's tabulated quadrupole moment Q (Stone, IAEA, INDC(NDS)-0833, 2021, and for Bi arXiv:2503.19488). A site's number counts its element's sites in the structure's order. The gradients are calculated with harder PAW data than usual, which can change the gradients at elements other than Bi by about a tenth.", "Spin–orbit coupling is left out, which can move the gradients at and beside Bi. In our tests it moved some heavy elements' by next to nothing, and Bi's in Bi₂Se₃ by over half."], "caution": "Some of these results are doubtful; see the notes after them.", "structure": {"cell": {"a": 3.729, "b": 4.408, "c": 15.038}, "sites": [["Pd", "1a", 0, 0, 0], ["Pd", "1a", 0, 0, 0.3058], ["Pd", "1b", 0, 0.5, 0.1215], ["Pd", "1b", 0, 0.5, 0.7785], ["Pd", "1c", 0.5, 0, 0.4555], ["Pd", "1c", 0.5, 0, 0.7424], ["Pd", "1d", 0.5, 0.5, 0.275], ["Pd", "1d", 0.5, 0.5, 0.613], ["Bi", "1a", 0, 0, 0.6049], ["Bi", "1b", 0, 0.5, 0.4184], ["Bi", "1c", 0.5, 0, 0.1605], ["Bi", "1d", 0.5, 0.5, 0.9691], ["S", "1a", 0, 0, 0.8407]], "relaxed_in": "r²SCAN", "starting_structure": "a calculated one from the Alexandria database"}, "values": {"sites": {"Pd1": {"Vzz_1e21_V_per_m2": null}, "Pd2": {"Vzz_1e21_V_per_m2": null}, "Pd3": {"Vzz_1e21_V_per_m2": null}, "Pd4": {"Vzz_1e21_V_per_m2": null}, "Pd5": {"Vzz_1e21_V_per_m2": null}, "Pd6": {"Vzz_1e21_V_per_m2": null}, "Pd7": {"Vzz_1e21_V_per_m2": null}, "Pd8": {"Vzz_1e21_V_per_m2": null}, "Bi1": {"Vzz_1e21_V_per_m2": -14.8, "asymmetry": 0.18, "Vzz_axis": "along a", "isotope": "209Bi", "quadrupole_coupling_size_MHz": 151, "highest_NQR_line_MHz": 25.2}, "Bi2": {"Vzz_1e21_V_per_m2": -14.0, "asymmetry": 0.44, "Vzz_axis": "along b", "isotope": "209Bi", "quadrupole_coupling_size_MHz": 143, "highest_NQR_line_MHz": 23.4}, "Bi3": {"Vzz_1e21_V_per_m2": -13.6, "asymmetry": 0.46, "Vzz_axis": "along b", "isotope": "209Bi", "quadrupole_coupling_size_MHz": 139, "highest_NQR_line_MHz": 22.8}, "Bi4": {"Vzz_1e21_V_per_m2": 11.6, "asymmetry": 0.53, "Vzz_axis": "along c", "isotope": "209Bi", "quadrupole_coupling_size_MHz": 118, "highest_NQR_line_MHz": 19.2}, "S": {"Vzz_1e21_V_per_m2": -4.23, "asymmetry": 0.25, "isotope": "33S", "quadrupole_coupling_size_MHz": 7.1, "highest_NQR_line_MHz": 3.59}}}, "ground_state": {"method": "r²SCAN", "program": "dft", "energy_above_hull_meV_per_atom": 105, "magnetic_order": "none"}, "notes_on_the_results": {"notes": ["In 10²¹ V/m², Vzz comes out as +7.29 (asymmetry 0.14) at Pd1, +3.23 (asymmetry 0.95) at Pd2, +4.53 (asymmetry 0.78) at Pd3, +4.1 (asymmetry 0.62) at Pd4, −4.2 (asymmetry 0.02) at Pd5, +3.3 (asymmetry 0.56) at Pd6, +3.66 (asymmetry 0.81) at Pd7 and −4.29 (asymmetry 0.45) at Pd8. That isn't given as a value, since it's what is left of large parts that cancel, on which our codes have disagreed.", "At Bi2, a coarser mesh of k-points changes the gradient by 6%.", "By Löwdin's projections, Bi1's p orbital along the axis of Vzz holds 1.08 electrons, and the two across it 1.04 each on average; Bi2's p orbital along the axis of Vzz holds 1.06 electrons, and the two across it 1.01 each on average; Bi3's p orbital along the axis of Vzz holds 1.08 electrons, and the two across it 1.02 each on average. These counts move charge from anions to cations, so they compare only between sites with like neighbours, and to about 0.03 electron. In our tests an imbalance of under 0.2 electron followed the gradient poorly.", "At S, a coarser mesh of k-points may change the gradient by up to a quarter, or by 0.04 × 10²¹ V/m² where it is small.", "Where the asymmetry is near 1, Vzz's sign and axis say little."]}, "run_times": {"this_property": ["r²SCAN single point with electric field gradients, 2 runs (13 atoms, 800 eV cutoff): 98 s (396 k-points) and 3.3 min (720 k-points) on 16 vCPUs (Intel Xeon).", "r²SCAN single point (13 atoms, 396 k-points): 40 s on 16 vCPUs (Intel Xeon).", "Together these used 90 vCPU-minutes."]}}